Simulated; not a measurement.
{"formula": "BaAg2CuF6", "space_group": "P2_1/c", "property": "magnetic ground state among collinear orders", "method": {"name": "r²SCAN", "program": "dft", "known_error": "On insulators without a U in our tests, it told rightly whether a magnet has a net moment or is an antiferromagnet in 124 of 135, missed measured ordered moments by 0.4 μB on average, and gave an order to 9 of 22 that really have none. Its competing phases and elements may have used any of our builds. Put on one zero, their energies agreed within 0.13 meV per atom in nine of ten, but about one magnetic run in fifty ended in another state."}, "notes": ["The moments are spins alone, and a site's is that within a sphere whose radius is about 0.4 of its atom's shortest bond.", "A label such as F2 counts that element's sites, in the structure's order."], "caution": "Some of these results are doubtful; see the notes after them.", "structure": {"cell": {"a": 6.012, "b": 5.912, "c": 9.976, "beta": 118.35}, "sites": [["Ag", "4e", 0.2866, 0.044, 0.7638], ["Ba", "2a", 0, 0, 0], ["Cu", "2d", 0.5, 0, 0.5], ["F", "4e", 0.1071, 0.1115, 0.278], ["F", "4e", 0.3354, 0.6885, 0.0787], ["F", "4e", 0.4197, 0.242, 0.0867]], "relaxed_in": "r²SCAN", "starting_structure": "a calculated one from the Alexandria database"}, "values": {"magnetic_order": "ferromagnetic", "kind_of_order_is_decided_in_this_method": false, "net_moment_μB_per_formula_unit": 1.0, "magnetisation_T": 0.075, "site_moments_μB": {"Cu": 0.77, "F2": 0.06, "F3": 0.05}, "list_of_orders": [{"order": "spins opposed in none of the Cu–Cu pairs at 5.80 Å, none at 5.91 Å and all at 6.01 Å", "energy_meV_per_magnetic_atom": -0.2}, {"order": "spins opposed in half of the Cu–Cu pairs at 5.80 Å, all at 5.91 Å and none at 6.01 Å", "energy_meV_per_magnetic_atom": -0.1}, {"order": "spins opposed in half of the Cu–Cu pairs at 5.80 Å, none at 5.91 Å and all at 6.01 Å", "energy_meV_per_magnetic_atom": -0.1}, {"order": "spins opposed in all of the Cu–Cu pairs at 5.80 Å, none at 5.91 Å and all at 6.01 Å", "energy_meV_per_magnetic_atom": -0.1}, {"order": "parallel spins", "energy_meV_per_magnetic_atom": 0}]}, "ground_state": {"method": "r²SCAN", "program": "dft", "energy_above_hull_meV_per_atom": 81}, "notes_on_the_results": {"notes": ["By their coarse meshes of k-points, the list's energies can be several meV off.", "The lowest orders that were compared lie within 1 meV per magnetic atom of each other, so in this method the crystal would order only below about 10 K, if at all, unless other pairs of spins couple more strongly.", "The magnetic order is undecided, since the lowest states are too close to rank with confidence. One of them has opposed spins and no net moment, and the values are for another.", "No state is clearly lower than this one, of those found from nine collinear starts. The list's distances and energies, per Cu, are from rougher runs with fewer k-points, on the structure relaxed from parallel spins. With the full k-points, and relaxed only where that promised a gain, the best other state lies 0.2 meV per Cu lower. That is so slight that parallel spins are shown by convention. The gap depends on the order: in r²SCAN and on the same k-points, another state, with opposed spins and no net moment, has a gap that is 0.08 eV wider. The list leaves out further states, from +0.1 up.", "Without a U, the gap in r²SCAN of a compound with moments on an open d shell can be several times too narrow."]}}